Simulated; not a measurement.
{"material": "amorphous Ca₀.₇Si₀.₃O₀.₉₅N₀.₂₄ on GaN", "family": "amorphous insulators on GaN and silicon carbide", "design": {"channel": "GaN", "host": "Ca", "guest": "Si", "share": 0.3, "nitrogen": 0.2}, "what": "one cell of amorphous Ca₀.₇Si₀.₃O₀.₉₅N₀.₂₄", "formula": "Ca37N12O51Si16", "method": "Quenched from the melt with the learned potential PET-MAD, which also gave the vibrations, and relaxed with its cell in r²SCAN (our DFT code). The gap with vibrations is from one snapshot, so its difference from the gap at rest is noisy. A gap is at Γ. It passes over one filled level for every 20 anions, and up to as many empty ones that are spread over fewer than ten atoms. The optical permittivity is from r²SCAN in VASP.", "check_against_measurements": {"summary": "Barriers for holes were compared with 18 photoemission values from three groups, mostly of simple oxides on GaN. A change of insulator within one group's values was 0.63 eV off, against 1.03 eV for predicting no change, but among the metal oxides alone it was hardly better than predicting no change. Barriers for electrons failed the same check (1.6 eV off, no better than no change), and oxynitrides, the interface's own dipole and the other properties are unchecked.", "properties": {"barrier for holes": {"bar": "missed, with an error in a change of 0.63 eV, where 0.5 was allowed and predicting no change gives 1.03", "least_change_taken_as_resolved": "0.65 eV"}}, "failed": {"barrier for electrons": "an error in a change of 1.63 eV, against a bar of 0.50 and 1.60 for predicting no change"}}, "known_limit": "Against 12 measured cases on GaN and SiC, ten of this method's conduction edges were within about 0.8 eV, as often high as low. MgO's was about 3 eV too low, and that of an oxide of Al and Ti 1.5 eV too high. So a change in the barrier for electrons between insulators was no better than predicting none.", "caveats": ["By our own rule, a cell is partly crystallised if its cations' strongest Bragg peak is over half a perfect crystal's. Glassy ones have 0.15 to 0.4 of it, and some lie between.", "The hybrid's gaps of these glasses can miss those of real films by about 2 eV either way. Silica's is 9.9 eV against a measured 8.9 (Afanas'ev and Stesmans, 2000), and MgO's barriers on GaN are 2.3 eV for holes and 0.1 for electrons, against a measured 1.2 and 2.8 (Supardan and colleagues, 2019)."], "quench_ps": 13.8, "partly_crystallised": false, "gap_ev": {"r2scan": 2.729, "hse06": 3.509, "dielectric_dependent_pbe0": 4.734, "dielectric_dependent_pbe0_with_vibrations": 4.511}, "cations": {"Ca": {"anions_around": 5.811, "median_bond_angstrom": 2.401}, "Si": {"anions_around": 4.0, "median_bond_angstrom": 1.663}}, "largest_force_left_ev_angstrom": 0.033, "structure_from_learned_potential": {"lattice_angstrom": [[12.108, 0.0, 0.0], [0.0, 12.108, 0.0], [0.0, 0.0, 12.108]], "sites_fractional": [["N", 0.0362, 0.8202, 0.2272], ["O", 0.6389, 0.0752, 0.1721], ["N", 0.0607, 0.8675, 0.0246], ["O", 0.2106, 0.7971, 0.7245], ["O", 0.0998, 0.5035, 0.6451], ["O", 0.8163, 0.1017, 0.6203], ["O", 0.7587, 0.8595, 0.798], ["Ca", 0.3467, 0.2245, 0.509], ["Si", 0.557, 0.3917, 0.1479], ["Si", 0.9936, 0.1595, 0.1205], ["O", 0.664, 0.5276, 0.7796], ["N", 0.5362, 0.1171, 0.497], ["O", 0.3433, 0.8983, 0.9583], ["O", 0.9995, 0.3137, 0.6354], ["Ca", 0.5939, 0.169, 0.0211], ["O", 0.183, 0.9919, 0.1916], ["Ca", 0.6744, 0.1138, 0.7324], ["Ca", 0.5596, 0.8954, 0.1848], ["Si", 0.0584, 0.7442, 0.1087], ["Si", 0.9871, 0.5613, 0.9779], ["O", 0.8711, 0.1696, 0.0524], ["Ca", 0.0856, 0.7071, 0.6262], ["Si", 0.0683, 0.9341, 0.152], ["Ca", 0.7948, 0.9927, 0.1613], ["Ca", 0.1765, 0.9025, 0.8788], ["Si", 0.0423, 0.9491, 0.4979], ["Ca", 0.36, 0.3868, 0.3027], ["O", 0.126, 0.548, 0.9544], ["O", 0.9768, 0.0347, 0.1736], ["Ca", 0.4279, 0.7661, 0.4675], ["Ca", 0.3483, 0.6659, 0.7463], ["Ca", 0.1669, 0.7091, 0.3277], ["Si", 0.1381, 0.4738, 0.357], ["O", 0.4427, 0.4638, 0.8048], ["Si", 0.5838, 0.2498, 0.5167], ["Si", 0.1121, 0.1855, 0.9065], ["Ca", 0.305, 0.228, 0.7711], ["O", 0.7345, 0.89, 0.3061], ["N", 0.4864, 0.7669, 0.8387], ["O", 0.3792, 0.1029, 0.6621], ["Ca", 0.8462, 0.8803, 0.6277], ["O", 0.6241, 0.0172, 0.9024], ["Ca", 0.9993, 0.1239, 0.6934], ["N", 0.9775, 0.2208, 0.8618], ["N", 0.1104, 0.1764, 0.0506], ["Ca", 0.5579, 0.5966, 0.9127], ["Si", 0.2343, 0.6037, 0.0257], ["O", 0.2975, 0.4934, 0.0696], ["N", 0.1853, 0.6842, 0.1264], ["Ca", 0.6058, 0.3582, 0.8292], ["Ca", 0.1115, 0.2151, 0.3508], ["Ca", 0.2334, 0.9656, 0.6412], ["Ca", 0.0422, 0.4064, 0.8142], ["O", 0.7669, 0.8876, 0.014], ["N", 0.3824, 0.9362, 0.5221], ["O", 0.0299, 0.9459, 0.6337], ["O", 0.4676, 0.2859, 0.1533], ["Ca", 0.589, 0.7937, 0.6873], ["O", 0.4572, 0.2051, 0.8956], ["O", 0.5637, 0.7582, 0.3374], ["Ca", 0.385, 0.3764, 0.9548], ["Ca", 0.8982, 0.7821, 0.9331], ["O", 0.9027, 0.7029, 0.6072], ["O", 0.4136, 0.0097, 0.2141], ["O", 0.09, 0.826, 0.4648], ["O", 0.5654, 0.4256, 0.0177], ["Ca", 0.4499, 0.0023, 0.8387], ["Ca", 0.5336, 0.4904, 0.6349], ["Si", 0.7368, 0.947, 0.8991], ["O", 0.3267, 0.7889, 0.3138], ["O", 0.9371, 0.5808, 0.8538], ["O", 0.1282, 0.0494, 0.4682], ["O", 0.9748, 0.2474, 0.2189], ["Ca", 0.2967, 0.1311, 0.1439], ["O", 0.1001, 0.3812, 0.4545], ["Ca", 0.8885, 0.5801, 0.464], ["O", 0.6996, 0.2476, 0.4393], ["Ca", 0.1328, 0.3802, 0.0778], ["N", 0.169, 0.091, 0.8193], ["O", 0.8351, 0.0441, 0.8725], ["Si", 0.4664, 0.0267, 0.5824], ["O", 0.9604, 0.4348, 0.0164], ["O", 0.3085, 0.6756, 0.9366], ["O", 0.2973, 0.1972, 0.3295], ["Si", 0.1095, 0.3809, 0.591], ["O", 0.9175, 0.9636, 0.4492], ["Ca", 0.5184, 0.1485, 0.2904], ["O", 0.5125, 0.4831, 0.2364], ["N", 0.4711, 0.7539, 0.0799], ["Ca", 0.4355, 0.6526, 0.2292], ["O", 0.2197, 0.3104, 0.6197], ["Ca", 0.9111, 0.8077, 0.3532], ["O", 0.0394, 0.5636, 0.3545], ["O", 0.1609, 0.3862, 0.2579], ["O", 0.7699, 0.6857, 0.3759], ["O", 0.6772, 0.3553, 0.1967], ["O", 0.6874, 0.8448, 0.5112], ["Ca", 0.8443, 0.3509, 0.13], ["Ca", 0.8195, 0.5672, 0.7063], ["Ca", 0.2901, 0.9757, 0.3609], ["Ca", 0.8147, 0.2956, 0.5783], ["O", 0.2554, 0.5353, 0.3778], ["Ca", 0.3044, 0.8549, 0.1409], ["O", 0.1851, 0.3078, 0.8971], ["N", 0.9553, 0.6617, 0.0641], ["Si", 0.8592, 0.1738, 0.9132], ["O", 0.6257, 0.2783, 0.6476], ["O", 0.5535, 0.9804, 0.6777], ["Si", 0.6842, 0.7891, 0.3867], ["Si", 0.4154, 0.779, 0.9555], ["Ca", 0.7357, 0.0443, 0.4586], ["O", 0.7425, 0.2382, 0.8931], ["N", 0.4954, 0.3486, 0.4684], ["Ca", 0.651, 0.4314, 0.3795], ["O", 0.4771, 0.6601, 0.6086], ["O", 0.77, 0.4696, 0.5373]]}, "structure_after_r2scan": {"lattice_angstrom": [[11.869, -0.23, -0.121], [-0.23, 11.418, -0.24], [-0.121, -0.24, 12.478]], "sites_fractional": [["N", 0.0035, 0.8267, 0.2257], ["O", 0.6561, 0.0378, 0.189], ["N", 0.0733, 0.8758, 0.0384], ["O", 0.2128, 0.7951, 0.7384], ["O", 0.1344, 0.5214, 0.6529], ["O", 0.816, 0.1007, 0.6127], ["O", 0.7558, 0.826, 0.7841], ["Ca", 0.3093, 0.2319, 0.5098], ["Si", 0.5579, 0.39, 0.1532], ["Si", 0.9876, 0.1671, 0.0967], ["O", 0.6601, 0.5307, 0.8055], ["N", 0.5166, 0.101, 0.4724], ["O", 0.3819, 0.927, 0.9689], ["O", 0.9775, 0.3624, 0.5814], ["Ca", 0.5389, 0.06, 0.0434], ["O", 0.1762, 0.0019, 0.2186], ["Ca", 0.6761, 0.1092, 0.7301], ["Ca", 0.5403, 0.8768, 0.2438], ["Si", 0.0418, 0.7468, 0.1123], ["Si", 0.9758, 0.5628, 0.9625], ["O", 0.875, 0.1689, 0.0154], ["Ca", 0.0992, 0.714, 0.6141], ["Si", 0.0605, 0.9458, 0.163], ["Ca", 0.7995, 0.9257, 0.1665], ["Ca", 0.201, 0.8948, 0.8941], ["Si", 0.0439, 0.9652, 0.492], ["Ca", 0.3666, 0.3861, 0.3183], ["O", 0.1217, 0.5552, 0.9531], ["O", 0.9656, 0.05, 0.1697], ["Ca", 0.3998, 0.7248, 0.4698], ["Ca", 0.344, 0.6372, 0.7635], ["Ca", 0.1709, 0.74, 0.319], ["Si", 0.1577, 0.4941, 0.3671], ["O", 0.4214, 0.4314, 0.7979], ["Si", 0.5649, 0.2433, 0.5102], ["Si", 0.1356, 0.179, 0.9015], ["Ca", 0.3251, 0.2544, 0.7672], ["O", 0.728, 0.8481, 0.3208], ["N", 0.4913, 0.7504, 0.851], ["O", 0.3744, 0.1152, 0.6447], ["Ca", 0.8504, 0.8882, 0.6289], ["O", 0.6244, 0.9994, 0.8832], ["Ca", 0.0145, 0.1535, 0.655], ["N", 0.0051, 0.2079, 0.8374], ["N", 0.1143, 0.1732, 0.0413], ["Ca", 0.6136, 0.6386, 0.9487], ["Si", 0.2257, 0.6186, 0.0308], ["O", 0.3033, 0.5138, 0.0691], ["N", 0.1672, 0.6819, 0.138], ["Ca", 0.6066, 0.3511, 0.8516], ["Ca", 0.0984, 0.2143, 0.3281], ["Ca", 0.2295, 0.9651, 0.6531], ["Ca", 0.0692, 0.4102, 0.8122], ["O", 0.7726, 0.868, 0.991], ["N", 0.3638, 0.9128, 0.5255], ["O", 0.0356, 0.959, 0.6239], ["O", 0.4531, 0.2884, 0.148], ["Ca", 0.5698, 0.789, 0.6873], ["O", 0.4743, 0.2014, 0.9003], ["O", 0.5539, 0.7085, 0.3669], ["Ca", 0.3905, 0.3766, 0.9678], ["Ca", 0.9277, 0.7986, 0.9134], ["O", 0.9149, 0.704, 0.5951], ["O", 0.4228, 0.0295, 0.1975], ["O", 0.1033, 0.8433, 0.4581], ["O", 0.5837, 0.4369, 0.0335], ["Ca", 0.4355, 0.0254, 0.8197], ["Ca", 0.5377, 0.4753, 0.6491], ["Si", 0.7368, 0.927, 0.8812], ["O", 0.3468, 0.8092, 0.2942], ["O", 0.9422, 0.5929, 0.84], ["O", 0.1163, 0.0872, 0.472], ["O", 0.9707, 0.2767, 0.181], ["Ca", 0.2956, 0.1531, 0.1528], ["O", 0.1624, 0.3935, 0.4635], ["Ca", 0.8924, 0.5423, 0.4943], ["O", 0.6867, 0.2496, 0.4417], ["Ca", 0.1188, 0.3905, 0.0847], ["N", 0.2116, 0.0827, 0.8293], ["O", 0.8405, 0.0257, 0.8475], ["Si", 0.4532, 0.02, 0.5708], ["O", 0.9494, 0.4277, 0.9898], ["O", 0.2928, 0.7151, 0.9578], ["O", 0.2844, 0.2043, 0.3297], ["Si", 0.1127, 0.3985, 0.5872], ["O", 0.9156, 0.9599, 0.4443], ["Ca", 0.5629, 0.1697, 0.2815], ["O", 0.5165, 0.4856, 0.2426], ["N", 0.4863, 0.763, 0.0866], ["Ca", 0.411, 0.6381, 0.2111], ["O", 0.1755, 0.2941, 0.6463], ["Ca", 0.9165, 0.7735, 0.3774], ["O", 0.0538, 0.5789, 0.3895], ["O", 0.1604, 0.4046, 0.2639], ["O", 0.7651, 0.6377, 0.3908], ["O", 0.6691, 0.3346, 0.2066], ["O", 0.693, 0.8195, 0.5223], ["Ca", 0.8153, 0.347, 0.0942], ["Ca", 0.7976, 0.6062, 0.7178], ["Ca", 0.3179, 0.9967, 0.3622], ["Ca", 0.7891, 0.3024, 0.5967], ["O", 0.2762, 0.5721, 0.3706], ["Ca", 0.3026, 0.8725, 0.1323], ["O", 0.2035, 0.3148, 0.9053], ["N", 0.9374, 0.6656, 0.0493], ["Si", 0.8773, 0.1679, 0.8807], ["O", 0.6037, 0.2636, 0.641], ["O", 0.5433, 0.9823, 0.6654], ["Si", 0.6811, 0.749, 0.4047], ["Si", 0.432, 0.7895, 0.9646], ["Ca", 0.7321, 0.0309, 0.4545], ["O", 0.7734, 0.2458, 0.8427], ["N", 0.4796, 0.3507, 0.4708], ["Ca", 0.6392, 0.4635, 0.395], ["O", 0.4562, 0.6433, 0.6196], ["O", 0.7348, 0.484, 0.5704]]}, "run_times": ["r²SCAN and HSE06 on the channel's crystal in our DFT code (4 atoms): 11 s on 16 vCPUs (Intel Xeon).", "melt, quench and vibrations of the glass with PET-MAD, 6 runs (116 atoms): 1,782 to 2,125 s each on 4 vCPUs (AMD EPYC).", "r²SCAN relaxation of the glass in our DFT code, 6 runs (116 atoms): 128 to 1,029 s each on 16 vCPUs (AMD EPYC, Intel Xeon).", "levels of the glass in our DFT code, once with HSE06 and twice with dielectric-dependent PBE0, 6 runs (116 atoms): 261 to 667 s each on 16 vCPUs (AMD EPYC, Intel Xeon).", "melt and quench of the insulator on the channel with PET-MAD, 10 runs (300 atoms): 845 to 1,968 s each on 16 vCPUs (AMD EPYC, Intel Xeon).", "r²SCAN relaxation of the stack in our DFT code, 10 runs (390 atoms): 412 to 1,618 s each on 16 vCPUs (AMD EPYC, Intel Xeon)."]}